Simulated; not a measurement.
{"property": "adsorption energy beyond DFT", "adsorbate": "RuCp2", "adsorbate_name": "bis(cyclopentadienyl)ruthenium", "adsorbate_formula": "C10H10Ru", "surface": "Mo(110), with half a layer of O in threefold hollows (2×1)", "series": ["Adsorption of compounds of Ru on Mo(110), with half a layer of O in threefold hollows (2×1), changing the ligands", "Adsorption of the compounds MCp2 on Mo(110), with half a layer of O in threefold hollows (2×1), changing the central atom M", "Adsorption of RuCp2 on metals with adsorbed O, changing the metal, with its usual cover of O", "Adsorption of RuCp2 on the metals, nitrides and oxides that meet in selective deposition, changing the surface"], "definition": "The energy of the slab with one adsorbate, less those of the relaxed clean slab and the free adsorbate, so that a negative one means binding. It has no zero-point, thermal or spin–orbit term.", "slab": "The slab was cut from the bulk crystal, with 4 atomic layers. The lowest 2 are held at the bulk's places. Its cell has 64 Mo and 8 O, and one adsorbate on one side, which is 0.89 per nm².", "structures": "A value beyond DFT is from single points on r²SCAN+rVV10's lattice and structures, and not at its own minimum. The structure with the adsorbate is the lowest found in which it stays whole, from poses that learned potentials proposed. No atom of it is within bonding distance of the surface, and it has no ordinary hydrogen bond.", "methods": {"RPA": "Exact exchange and the RPA's correlation on PBEsol's orbitals, with PAW, cutoffs of 570 eV for the orbitals and 200 eV for the response, and the DFT code's own corrections for that cutoff and for the mesh. It takes the whole slab, without spin, in a cell 28 Å high, with a shifted 2×2 mesh, and the free adsorbate in a box. The slab has Fermi–Dirac smearing of 0.1 eV.", "the functionals": "Plane-wave PAW DFT, with a dipole correction and Gaussian smearing of 0.2 eV, extrapolated to none. r²SCAN+rVV10 relaxed the slabs at a cutoff of 570 eV with a Γ-centred 3×3 mesh. rev-vdW-DF2 and vdW-DF2 each relaxed the lowest structure and its references again, with no search of its own (so a looser form may be lower in it) and with the slab scaled to its own lattice, at 510 eV (570 for vdW-DF2). The free adsorbate is in a box, at Γ with 0.01 eV of smearing, relaxed from a conformer that the learned potential OrbMol chose. The DFT code's cutoffs are the middle of a smooth edge, and its single points have its search for lower electronic states. The slab's runs have no spin, and that with the adsorbate was tested for a magnetic state."}, "known_errors": {"beyond DFT": "This sort of face and adsorbate is unchecked against measurements. Against 16 measured energies of NH₃ and small organic molecules on Cu, Ag, Au and Pt, RPA erred by 0.12 eV (18%) on average, and missed our marks for changes between like cases; r²SCAN+rVV10 erred by 0.22 eV (31%) in the same cases. In tests of convergence alone, a finer mesh or a higher response cutoff moved the RPA by 0.01 eV (1%) on average.", "the functionals": "This sort of face wasn't checked against measurements. On others r²SCAN+rVV10 mostly bound small adsorbates too strongly, with mean errors of 23% for atoms, radicals and CO on bare metals, 31% for other molecules there and 41% on bare conducting compounds. Against the RPA on its own structures, on Cu, Ru, Mo and TiN, r²SCAN+rVV10 bound molecules more strongly by 0.42 eV on average (44%, in 38 cases), and atoms and radicals by 0.45 eV (12%, in 17). rev-vdW-DF2 did so by 21% and 13%. In 70 random cases, two searches that were at least as thorough as this one differed by over 0.05 eV in five (by up to 1.2 eV, or about 50%), and in a sixth only one of them found a minimum with the molecule whole. So a lower structure is missed in a few per cent or more. In 25 cases, 1.3 to 2 times the area moved the energy by 0.02 eV on average (1%), and 0.19 at most. On ten metallic faces two more held layers moved CO's and O's energies by 0.06 eV on average (2%), and by 0.13 at most."}, "notes": ["The pattern of O is borrowed from W(110)."], "adsorption_energy_eV": {"RPA": -0.65, "r²SCAN+rVV10": -0.82, "rev-vdW-DF2": -0.65, "vdW-DF2": -0.58}, "agreement": "All the methods agree on the sign.", "structure": {"about": "In Å, from the slab's nearest atom, with z along the outward normal.", "cell_ang": [[10.891, 0.0, 0.0], [-3.63, 10.268, 0.0], [0.0, 0.0, 29.0]], "adsorbate": ["Ru -3.06 1.33 3.92", "C -3.35 -0.18 2.37", "C -2.48 0.85 1.88", "C -3.23 2.08 1.88", "C -4.54 1.80 2.39", "C -4.61 0.40 2.69", "H -3.09 -1.23 2.48", "H -1.44 0.74 1.62", "H -2.84 3.06 1.64", "H -5.35 2.51 2.50", "H -5.47 -0.12 3.05", "C -1.34 1.62 5.22", "C -2.11 0.52 5.70", "C -3.41 1.01 6.04", "C -3.44 2.42 5.77", "C -2.16 2.79 5.26", "H -0.32 1.57 4.88", "H -1.78 -0.50 5.80", "H -4.23 0.43 6.44", "H -4.28 3.08 5.92", "H -1.86 3.78 4.95"], "nearest_atoms_of_the_slab": ["O 0.00 0.00 0.00", "O -0.87 2.60 0.00", "O -6.38 2.57 0.00", "O -1.83 5.13 0.00", "O -5.49 -0.01 -0.02", "Mo -2.35 1.72 -1.14", "Mo -3.25 4.31 -1.20", "O -4.56 -2.57 0.00", "Mo -1.43 -0.83 -1.19", "Mo -4.94 1.63 -1.11", "Mo 0.52 1.63 -1.13", "Mo -4.03 -0.94 -1.12", "Mo -0.39 4.20 -1.13"]}, "run_times": ["the RPA on PBEsol's orbitals, in the DFT code (93 atoms): 337 s on one H200.", "the RPA on PBEsol's orbitals, in the DFT code (72 atoms): 440 s on one H100.", "the RPA on PBEsol's orbitals, for the free adsorbate, in the DFT code (21 atoms): 56 s on one H200."]}